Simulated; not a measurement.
{"material": "amorphous Tm₀.₅Zn₀.₅O₀.₉₁N₀.₂₃ on 4H-SiC", "family": "amorphous insulators on GaN and silicon carbide", "design": {"channel": "4H-SiC", "host": "Tm", "guest": "Zn", "share": 0.5, "nitrogen": 0.2}, "what": "one periodic stack of amorphous Tm₀.₅Zn₀.₅O₀.₉₁N₀.₂₃ and 4H-SiC(0001), with two interfaces", "formula": "Tm26Zn26C120H24N14O56Si120", "method": "Quenched from the melt with the learned potential PET-MAD, and partly relaxed in r²SCAN (our DFT code) with the channel's inner planes held. The barriers use this stack's line-up, HSE06 edges for the channel, and dielectric-dependent PBE0 edges for the vibrating glass. The channel is two mirrored halves, whose backs are capped with hydrogen and face each other across a gap.", "check_against_measurements": {"summary": "Barriers for holes were compared with 18 photoemission values from three groups, mostly of simple oxides on GaN. A change of insulator within one group's values was 0.63 eV off, against 1.03 eV for predicting no change, but among the metal oxides alone it was hardly better than predicting no change. Barriers for electrons failed the same check (1.6 eV off, no better than no change), and oxynitrides, the interface's own dipole and the other properties are unchecked.", "properties": {"barrier for holes": {"bar": "missed, with an error in a change of 0.63 eV, where 0.5 was allowed and predicting no change gives 1.03", "least_change_taken_as_resolved": "0.65 eV"}}, "failed": {"barrier for electrons": "an error in a change of 1.63 eV, against a bar of 0.50 and 1.60 for predicting no change"}}, "known_limit": "Against 12 measured cases on GaN and SiC, ten of this method's conduction edges were within about 0.8 eV, as often high as low. MgO's was about 3 eV too low, and that of an oxide of Al and Ti 1.5 eV too high. So a change in the barrier for electrons between insulators was no better than predicting none. Where our DFT code holds a lanthanide's 4f shell in the core, it uses pslibrary's PAW files with an added f projector. That projector was set by agreement with VASP, so a repeat in VASP isn't wholly independent.", "caveats": ["The learned potential treated Tm as Lu. DFT has Tm with its 4f shell in the core, so the edges leave out any 4f levels.", "By our own rule, a cell is partly crystallised if its cations' strongest Bragg peak is over half a perfect crystal's. Glassy ones have 0.15 to 0.4 of it, and some lie between.", "The hybrid's gaps of these glasses can miss those of real films by about 2 eV either way. Silica's is 9.9 eV against a measured 8.9 (Afanas'ev and Stesmans, 2000), and MgO's barriers on GaN are 2.3 eV for holes and 0.1 for electrons, against a measured 1.2 and 2.8 (Supardan and colleagues, 2019)."], "quench_ps": 13.8, "partly_crystallised": false, "strongest_bragg_peak_of_the_cations": 0.304, "barriers_ev": {"electrons": -1.097, "holes": 1.277}, "r2scan_gap_at_one_k_point_ev": 0.017, "largest_force_left_ev_angstrom": 0.064, "structure_from_learned_potential": {"lattice_angstrom": [[9.228, 5.328, 0.0], [-9.228, 5.328, 0.0], [0.0, 0.0, 46.349]], "sites_fractional": [["Si", 0.0038, 0.5021, 0.592], ["Si", 0.1671, 0.8335, 0.5896], ["Si", 0.0032, 0.0024, 0.5916], ["Si", 0.1649, 0.3339, 0.5897], ["Si", 0.3349, 0.6688, 0.5924], ["Si", 0.3321, 0.1675, 0.5916], ["Si", 0.5001, 0.5, 0.594], ["Si", 0.667, 0.8362, 0.5942], ["Si", 0.5008, 0.9999, 0.59], ["Si", 0.6671, 0.332, 0.5937], ["Si", 0.8358, 0.6691, 0.5915], ["Si", 0.837, 0.17, 0.591], ["C", 0.1686, 0.6673, 0.5774], ["C", 0.3341, 0.0022, 0.5774], ["C", 0.1677, 0.1673, 0.5773], ["C", 0.3348, 0.5019, 0.5783], ["C", 0.5015, 0.8336, 0.5778], ["C", 0.5, 0.3333, 0.5787], ["C", 0.6674, 0.6682, 0.5793], ["C", 0.835, 0.0008, 0.5784], ["C", 0.6681, 0.1671, 0.5777], ["C", 0.8346, 0.5008, 0.5788], ["C", 0.0003, 0.8345, 0.5772], ["C", 0.0002, 0.336, 0.5767], ["Si", 0.167, 0.6663, 0.537], ["Si", 0.3337, 0.0008, 0.5368], ["Si", 0.167, 0.1666, 0.5368], ["Si", 0.3341, 0.5007, 0.5375], ["Si", 0.5006, 0.833, 0.5373], ["Si", 0.5, 0.3335, 0.5378], ["Si", 0.6665, 0.6669, 0.538], ["Si", 0.8332, 0.9996, 0.5376], ["Si", 0.6669, 0.167, 0.5372], ["Si", 0.8332, 0.4999, 0.5377], ["Si", 0.9994, 0.8333, 0.5368], ["Si", 0.9998, 0.334, 0.5367], ["C", 0.1667, 0.5, 0.5235], ["C", 0.3333, 0.8333, 0.5235], ["C", 0.1667, 1.0, 0.5235], ["C", 0.3333, 0.3333, 0.5235], ["C", 0.5, 0.6667, 0.5235], ["C", 0.5, 0.1667, 0.5235], ["C", 0.6667, 0.5, 0.5235], ["C", 0.8333, 0.8333, 0.5235], ["C", 0.6667, 1.0, 0.5235], ["C", 0.8333, 0.3333, 0.5235], ["C", 0.0, 0.6667, 0.5235], ["C", 0.0, 0.1667, 0.5235], ["Si", 0.1667, 0.5, 0.4826], ["Si", 0.3333, 0.8333, 0.4826], ["Si", 0.1667, 1.0, 0.4826], ["Si", 0.3333, 0.3333, 0.4826], ["Si", 0.5, 0.6667, 0.4826], ["Si", 0.5, 0.1667, 0.4826], ["Si", 0.6667, 0.5, 0.4826], ["Si", 0.8333, 0.8333, 0.4826], ["Si", 0.6667, 1.0, 0.4826], ["Si", 0.8333, 0.3333, 0.4826], ["Si", 0.0, 0.6667, 0.4826], ["Si", 0.0, 0.1667, 0.4826], ["C", 0.1667, 0.6667, 0.469], ["C", 0.3333, 0.0, 0.469], ["C", 0.1667, 0.1667, 0.469], ["C", 0.3333, 0.5, 0.469], ["C", 0.5, 0.8333, 0.469], ["C", 0.5, 0.3333, 0.469], ["C", 0.6667, 0.6667, 0.469], ["C", 0.8333, 0.0, 0.469], ["C", 0.6667, 0.1667, 0.469], ["C", 0.8333, 0.5, 0.469], ["C", 0.0, 0.8333, 0.469], ["C", 0.0, 0.3333, 0.469], ["Si", 0.1667, 0.6667, 0.4283], ["Si", 0.3333, 0.0, 0.4283], ["Si", 0.1667, 0.1667, 0.4283], ["Si", 0.3333, 0.5, 0.4283], ["Si", 0.5, 0.8333, 0.4283], ["Si", 0.5, 0.3333, 0.4283], ["Si", 0.6667, 0.6667, 0.4283], ["Si", 0.8333, 0.0, 0.4283], ["Si", 0.6667, 0.1667, 0.4283], ["Si", 0.8333, 0.5, 0.4283], ["Si", 0.0, 0.8333, 0.4283], ["Si", 0.0, 0.3333, 0.4283], ["C", 1.0, 0.5, 0.4148], ["C", 0.1667, 0.8333, 0.4148], ["C", 0.0, 0.0, 0.4148], ["C", 0.1667, 0.3333, 0.4148], ["C", 0.3333, 0.6667, 0.4148], ["C", 0.3333, 0.1667, 0.4148], ["C", 0.5, 0.5, 0.4148], ["C", 0.6667, 0.8333, 0.4148], ["C", 0.5, 1.0, 0.4148], ["C", 0.6667, 0.3333, 0.4148], ["C", 0.8333, 0.6667, 0.4148], ["C", 0.8333, 0.1667, 0.4148], ["Si", 1.0, 0.5, 0.374], ["Si", 0.1667, 0.8333, 0.374], ["Si", 0.0, 0.0, 0.374], ["Si", 0.1667, 0.3333, 0.374], ["Si", 0.3333, 0.6667, 0.374], ["Si", 0.3333, 0.1667, 0.374], ["Si", 0.5, 0.5, 0.374], ["Si", 0.6667, 0.8333, 0.374], ["Si", 0.5, 1.0, 0.374], ["Si", 0.6667, 0.3333, 0.374], ["Si", 0.8333, 0.6667, 0.374], ["Si", 0.8333, 0.1667, 0.374], ["C", 0.1667, 0.6667, 0.3604], ["C", 0.3333, 0.0, 0.3604], ["C", 0.1667, 0.1667, 0.3604], ["C", 0.3333, 0.5, 0.3604], ["C", 0.5, 0.8333, 0.3604], ["C", 0.5, 0.3333, 0.3604], ["C", 0.6667, 0.6667, 0.3604], ["C", 0.8333, 0.0, 0.3604], ["C", 0.6667, 0.1667, 0.3604], ["C", 0.8333, 0.5, 0.3604], ["C", 0.0, 0.8333, 0.3604], ["C", 0.0, 0.3333, 0.3604], ["H", 0.1667, 0.6667, 0.3373], ["H", 0.3333, 0.0, 0.3373], ["H", 0.1667, 0.1667, 0.3373], ["H", 0.3333, 0.5, 0.3373], ["H", 0.5, 0.8333, 0.3373], ["H", 0.5, 0.3333, 0.3373], ["H", 0.6667, 0.6667, 0.3373], ["H", 0.8333, 0.0, 0.3373], ["H", 0.6667, 0.1667, 0.3373], ["H", 0.8333, 0.5, 0.3373], ["H", 0.0, 0.8333, 0.3373], ["H", 0.0, 0.3333, 0.3373], ["Si", 0.9974, 0.5012, 0.0009], ["Si", 0.165, 0.8346, 0.0013], ["Si", 0.9933, 0.9964, 0.9993], ["Si", 0.1692, 0.3389, 0.9983], ["Si", 0.3299, 0.669, 0.0001], ["Si", 0.3323, 0.1649, 0.9986], ["Si", 0.5002, 0.4994, 0.0001], ["Si", 0.661, 0.8316, 0.0009], ["Si", 0.499, 0.0002, 0.9983], ["Si", 0.665, 0.3311, 0.9962], ["Si", 0.8283, 0.6674, 0.001], ["Si", 0.833, 0.166, 0.0011], ["C", 0.1637, 0.6668, 0.0143], ["C", 0.3337, 0.0005, 0.0135], ["C", 0.1639, 0.1666, 0.0122], ["C", 0.3335, 0.5025, 0.0133], ["C", 0.4961, 0.8346, 0.0136], ["C", 0.4996, 0.3315, 0.0126], ["C", 0.6629, 0.6663, 0.0147], ["C", 0.8304, 0.9983, 0.0141], ["C", 0.6649, 0.1667, 0.0127], ["C", 0.829, 0.4984, 0.0129], ["C", 0.9975, 0.8337, 0.0139], ["C", 0.0008, 0.3351, 0.0135], ["Si", 0.1662, 0.6666, 0.0546], ["Si", 0.3341, 0.0006, 0.054], ["Si", 0.1663, 0.1669, 0.0534], ["Si", 0.3333, 0.5002, 0.054], ["Si", 0.4992, 0.8338, 0.0541], ["Si", 0.5003, 0.3327, 0.0535], ["Si", 0.6657, 0.6664, 0.0547], ["Si", 0.8331, 0.9997, 0.0544], ["Si", 0.6658, 0.1669, 0.0536], ["Si", 0.8318, 0.4989, 0.0539], ["Si", 0.9996, 0.8337, 0.0544], ["Si", 0.0006, 0.3337, 0.0541], ["C", 0.1667, 0.5, 0.0678], ["C", 0.3333, 0.8333, 0.0678], ["C", 0.1667, 1.0, 0.0678], ["C", 0.3333, 0.3333, 0.0678], ["C", 0.5, 0.6667, 0.0678], ["C", 0.5, 0.1667, 0.0678], ["C", 0.6667, 0.5, 0.0678], ["C", 0.8333, 0.8333, 0.0678], ["C", 0.6667, 1.0, 0.0678], ["C", 0.8333, 0.3333, 0.0678], ["C", 0.0, 0.6667, 0.0678], ["C", 0.0, 0.1667, 0.0678], ["Si", 0.1667, 0.5, 0.1086], ["Si", 0.3333, 0.8333, 0.1086], ["Si", 0.1667, 1.0, 0.1086], ["Si", 0.3333, 0.3333, 0.1086], ["Si", 0.5, 0.6667, 0.1086], ["Si", 0.5, 0.1667, 0.1086], ["Si", 0.6667, 0.5, 0.1086], ["Si", 0.8333, 0.8333, 0.1086], ["Si", 0.6667, 1.0, 0.1086], ["Si", 0.8333, 0.3333, 0.1086], ["Si", 0.0, 0.6667, 0.1086], ["Si", 0.0, 0.1667, 0.1086], ["C", 0.1667, 0.6667, 0.1223], ["C", 0.3333, 0.0, 0.1223], ["C", 0.1667, 0.1667, 0.1223], ["C", 0.3333, 0.5, 0.1223], ["C", 0.5, 0.8333, 0.1223], ["C", 0.5, 0.3333, 0.1223], ["C", 0.6667, 0.6667, 0.1223], ["C", 0.8333, 0.0, 0.1223], ["C", 0.6667, 0.1667, 0.1223], ["C", 0.8333, 0.5, 0.1223], ["C", 0.0, 0.8333, 0.1223], ["C", 0.0, 0.3333, 0.1223], ["Si", 0.1667, 0.6667, 0.163], ["Si", 0.3333, 0.0, 0.163], ["Si", 0.1667, 0.1667, 0.163], ["Si", 0.3333, 0.5, 0.163], ["Si", 0.5, 0.8333, 0.163], ["Si", 0.5, 0.3333, 0.163], ["Si", 0.6667, 0.6667, 0.163], ["Si", 0.8333, 0.0, 0.163], ["Si", 0.6667, 0.1667, 0.163], ["Si", 0.8333, 0.5, 0.163], ["Si", 0.0, 0.8333, 0.163], ["Si", 0.0, 0.3333, 0.163], ["C", 1.0, 0.5, 0.1764], ["C", 0.1667, 0.8333, 0.1764], ["C", 0.0, 0.0, 0.1764], ["C", 0.1667, 0.3333, 0.1764], ["C", 0.3333, 0.6667, 0.1764], ["C", 0.3333, 0.1667, 0.1764], ["C", 0.5, 0.5, 0.1764], ["C", 0.6667, 0.8333, 0.1764], ["C", 0.5, 1.0, 0.1764], ["C", 0.6667, 0.3333, 0.1764], ["C", 0.8333, 0.6667, 0.1764], ["C", 0.8333, 0.1667, 0.1764], ["Si", 1.0, 0.5, 0.2173], ["Si", 0.1667, 0.8333, 0.2173], ["Si", 0.0, 0.0, 0.2173], ["Si", 0.1667, 0.3333, 0.2173], ["Si", 0.3333, 0.6667, 0.2173], ["Si", 0.3333, 0.1667, 0.2173], ["Si", 0.5, 0.5, 0.2173], ["Si", 0.6667, 0.8333, 0.2173], ["Si", 0.5, 1.0, 0.2173], ["Si", 0.6667, 0.3333, 0.2173], ["Si", 0.8333, 0.6667, 0.2173], ["Si", 0.8333, 0.1667, 0.2173], ["C", 0.1667, 0.6667, 0.2309], ["C", 0.3333, 0.0, 0.2309], ["C", 0.1667, 0.1667, 0.2309], ["C", 0.3333, 0.5, 0.2309], ["C", 0.5, 0.8333, 0.2309], ["C", 0.5, 0.3333, 0.2309], ["C", 0.6667, 0.6667, 0.2309], ["C", 0.8333, 0.0, 0.2309], ["C", 0.6667, 0.1667, 0.2309], ["C", 0.8333, 0.5, 0.2309], ["C", 0.0, 0.8333, 0.2309], ["C", 0.0, 0.3333, 0.2309], ["H", 0.1667, 0.6667, 0.254], ["H", 0.3333, 0.0, 0.254], ["H", 0.1667, 0.1667, 0.254], ["H", 0.3333, 0.5, 0.254], ["H", 0.5, 0.8333, 0.254], ["H", 0.5, 0.3333, 0.254], ["H", 0.6667, 0.6667, 0.254], ["H", 0.8333, 0.0, 0.254], ["H", 0.6667, 0.1667, 0.254], ["H", 0.8333, 0.5, 0.254], ["H", 0.0, 0.8333, 0.254], ["H", 0.0, 0.3333, 0.254], ["Zn", 0.4742, 0.5218, 0.8187], ["O", 0.3265, 0.1053, 0.8407], ["O", 0.9236, 0.8881, 0.6845], ["Zn", 0.2291, 0.2078, 0.8802], ["Tm", 0.6346, 0.8324, 0.876], ["Zn", 0.7127, 0.3709, 0.7737], ["O", 0.9229, 0.3892, 0.7569], ["N", 0.1343, 0.3081, 0.7876], ["Tm", 0.0889, 0.9153, 0.7136], ["O", 0.166, 0.8325, 0.6245], ["O", 0.4802, 0.6917, 0.7484], ["O", 0.0011, 0.714, 0.7377], ["Tm", 0.0146, 0.338, 0.6565], ["Tm", 0.7879, 0.8159, 0.9371], ["N", 0.228, 0.5854, 0.9053], ["O", 0.8816, 0.5109, 0.678], ["N", 0.6661, 0.3274, 0.6301], ["Zn", 0.1908, 0.2511, 0.7111], ["Zn", 0.5471, 0.0554, 0.771], ["N", 0.3274, 0.1584, 0.9615], ["O", 0.2445, 0.8933, 0.9051], ["Zn", 0.812, 0.5106, 0.9435], ["O", 0.6177, 0.8739, 0.6885], ["N", 0.1793, 0.3497, 0.9607], ["Tm", 0.6931, 0.5067, 0.6551], ["O", 0.2086, 0.3661, 0.6788], ["O", 0.9959, 0.5052, 0.9652], ["Tm", 0.7927, 0.6003, 0.8342], ["Tm", 0.9185, 0.7746, 0.7739], ["Tm", 0.8916, 0.5067, 0.7222], ["O", 0.847, 0.6782, 0.6279], ["Zn", 0.1568, 0.1636, 0.9515], ["O", 0.012, 0.0008, 0.6268], ["Zn", 0.3235, 0.9958, 0.9435], ["N", 0.0289, 0.1069, 0.7341], ["O", 0.84, 0.1684, 0.9661], ["Tm", 0.3242, 0.844, 0.6559], ["Tm", 0.6808, 0.0473, 0.6562], ["Tm", 0.1318, 0.6743, 0.9359], ["N", 0.6652, 0.8458, 0.6313], ["O", 0.1417, 0.8312, 0.6771], ["O", 0.9814, 0.9886, 0.9636], ["Tm", 0.4555, 0.1862, 0.7164], ["Zn", 0.3185, 0.3522, 0.6471], ["Tm", 0.6954, 0.1355, 0.9337], ["N", 0.5897, 0.211, 0.7975], ["O", 0.5817, 0.4367, 0.8458], ["O", 0.5404, 0.9181, 0.8032], ["O", 0.9494, 0.5848, 0.8598], ["Zn", 0.0127, 0.3386, 0.9445], ["N", 0.4992, 0.4999, 0.6308], ["N", 0.0979, 0.2933, 0.8672], ["O", 0.8484, 0.1805, 0.626], ["Zn", 0.5094, 0.5212, 0.88], ["Zn", 0.4671, 0.2746, 0.8151], ["O", 0.3759, 0.337, 0.7384], ["O", 0.3354, 0.7083, 0.6869], ["Tm", 0.0285, 0.5031, 0.7965], ["O", 0.0334, 0.833, 0.8281], ["O", 0.0503, 0.0167, 0.8803], ["O", 0.1697, 0.8357, 0.9663], ["O", 0.4944, 0.9979, 0.6255], ["Zn", 0.9305, 0.1143, 0.8867], ["Zn", 0.4904, 0.3232, 0.9419], ["O", 0.8023, 0.7641, 0.8663], ["Tm", 0.4601, 0.8402, 0.7205], ["Zn", 0.1244, 0.1223, 0.7717], ["Zn", 0.3394, 0.3875, 0.7773], ["Tm", 0.5672, 0.5581, 0.7312], ["O", 0.6961, 0.0164, 0.7478], ["O", 0.3206, 0.1602, 0.6281], ["O", 0.8885, 0.0064, 0.7908], ["O", 0.861, 0.1642, 0.6846], ["O", 0.6675, 0.4059, 0.7338], ["O", 0.7647, 0.7687, 0.7445], ["Zn", 0.3987, 0.7582, 0.829], ["Zn", 0.337, 0.7676, 0.8887], ["O", 0.6531, 0.828, 0.9663], ["Zn", 0.5524, 0.3019, 0.8793], ["O", 0.8189, 0.6731, 0.9664], ["O", 0.1517, 0.3239, 0.6243], ["O", 0.3397, 0.6814, 0.6276], ["O", 0.9391, 0.6664, 0.9178], ["Tm", 0.4905, 0.6681, 0.66], ["O", 0.2607, 0.1161, 0.6933], ["O", 0.7878, 0.0259, 0.852], ["O", 0.5015, 0.0044, 0.9624], ["O", 0.4969, 0.0684, 0.6801], ["O", 0.902, 0.3213, 0.8247], ["O", 0.411, 0.0007, 0.7399], ["O", 0.5839, 0.5652, 0.6875], ["O", 0.3185, 0.6707, 0.9648], ["Tm", 0.2374, 0.9177, 0.809], ["O", 0.7638, 0.9858, 0.9115], ["O", 0.684, 0.2428, 0.8716], ["N", 0.6672, 0.3271, 0.9582], ["O", 0.8623, 0.5616, 0.7925], ["O", 0.889, 0.3066, 0.9137], ["Tm", 0.6607, 0.1124, 0.8335], ["Zn", 0.2517, 0.4939, 0.8708], ["Zn", 0.497, 0.1747, 0.6454], ["Tm", 0.9224, 0.3844, 0.8709], ["Tm", 0.6544, 0.8346, 0.7773], ["Zn", 0.8368, 0.8593, 0.6472], ["O", 0.5017, 0.4972, 0.965], ["Tm", 0.8236, 0.9768, 0.71], ["Zn", 0.1559, 0.0041, 0.6535], ["O", 0.216, 0.706, 0.8092], ["Zn", 0.3698, 0.0143, 0.8712], ["Zn", 0.0892, 0.2865, 0.8266], ["O", 0.0174, 0.5069, 0.6272], ["O", 0.7396, 0.7375, 0.8082], ["O", 0.1456, 0.9577, 0.7734], ["Tm", 0.0179, 0.7955, 0.8804], ["Tm", 0.9099, 0.9409, 0.8331], ["N", 0.4389, 0.6166, 0.8507], ["Tm", 0.3756, 0.5508, 0.9371], ["Tm", 0.9185, 0.1859, 0.7625], ["O", 0.5811, 0.6742, 0.9111], ["N", 0.416, 0.3307, 0.9012], ["Zn", 0.0109, 0.663, 0.6508], ["N", 0.4741, 0.9128, 0.8641]]}, "structure_after_r2scan": {"lattice_angstrom": [[9.228, 5.328, 0.0], [-9.228, 5.328, 0.0], [0.0, 0.0, 46.349]], "sites_fractional": [["Si", 0.0043, 0.5035, 0.5913], ["Si", 0.1671, 0.834, 0.5897], ["Si", 0.0033, 0.0033, 0.5913], ["Si", 0.1646, 0.3343, 0.5899], ["Si", 0.3351, 0.6702, 0.5927], ["Si", 0.3297, 0.1665, 0.5916], ["Si", 0.502, 0.5019, 0.5941], ["Si", 0.667, 0.8378, 0.5944], ["Si", 0.5003, 0.0009, 0.5901], ["Si", 0.6679, 0.3347, 0.5928], ["Si", 0.8365, 0.6708, 0.5916], ["Si", 0.8378, 0.1722, 0.5911], ["C", 0.1691, 0.6682, 0.5773], ["C", 0.3337, 0.0024, 0.5775], ["C", 0.1671, 0.1682, 0.5771], ["C", 0.3345, 0.5024, 0.5786], ["C", 0.5012, 0.8345, 0.5781], ["C", 0.4977, 0.3329, 0.5785], ["C", 0.6678, 0.6692, 0.5794], ["C", 0.8345, 0.0018, 0.5786], ["C", 0.6676, 0.1678, 0.5777], ["C", 0.8344, 0.5021, 0.5787], ["C", 0.0005, 0.835, 0.5773], ["C", 0.0003, 0.3367, 0.5767], ["Si", 0.1675, 0.6667, 0.5369], ["Si", 0.3335, 0.0008, 0.5368], ["Si", 0.167, 0.1668, 0.5368], ["Si", 0.3344, 0.501, 0.5376], ["Si", 0.5006, 0.8333, 0.5374], ["Si", 0.4999, 0.3334, 0.5375], ["Si", 0.6667, 0.6673, 0.538], ["Si", 0.8332, 0.0, 0.5376], ["Si", 0.6671, 0.1673, 0.5371], ["Si", 0.8334, 0.5003, 0.5375], ["Si", 0.9996, 0.8334, 0.5368], ["Si", 0.0001, 0.3341, 0.5366], ["C", 0.1667, 0.5, 0.5235], ["C", 0.3333, 0.8333, 0.5235], ["C", 0.1667, 1.0, 0.5235], ["C", 0.3333, 0.3333, 0.5235], ["C", 0.5, 0.6667, 0.5235], ["C", 0.5, 0.1667, 0.5235], ["C", 0.6667, 0.5, 0.5235], ["C", 0.8333, 0.8333, 0.5235], ["C", 0.6667, 1.0, 0.5235], ["C", 0.8333, 0.3333, 0.5235], ["C", 0.0, 0.6667, 0.5235], ["C", 0.0, 0.1667, 0.5235], ["Si", 0.1667, 0.5, 0.4826], ["Si", 0.3333, 0.8333, 0.4826], ["Si", 0.1667, 1.0, 0.4826], ["Si", 0.3333, 0.3333, 0.4826], ["Si", 0.5, 0.6667, 0.4826], ["Si", 0.5, 0.1667, 0.4826], ["Si", 0.6667, 0.5, 0.4826], ["Si", 0.8333, 0.8333, 0.4826], ["Si", 0.6667, 1.0, 0.4826], ["Si", 0.8333, 0.3333, 0.4826], ["Si", 0.0, 0.6667, 0.4826], ["Si", 0.0, 0.1667, 0.4826], ["C", 0.1667, 0.6667, 0.469], ["C", 0.3333, 0.0, 0.469], ["C", 0.1667, 0.1667, 0.469], ["C", 0.3333, 0.5, 0.469], ["C", 0.5, 0.8333, 0.469], ["C", 0.5, 0.3333, 0.469], ["C", 0.6667, 0.6667, 0.469], ["C", 0.8333, 0.0, 0.469], ["C", 0.6667, 0.1667, 0.469], ["C", 0.8333, 0.5, 0.469], ["C", 0.0, 0.8333, 0.469], ["C", 0.0, 0.3333, 0.469], ["Si", 0.1667, 0.6667, 0.4283], ["Si", 0.3333, 0.0, 0.4283], ["Si", 0.1667, 0.1667, 0.4283], ["Si", 0.3333, 0.5, 0.4283], ["Si", 0.5, 0.8333, 0.4283], ["Si", 0.5, 0.3333, 0.4283], ["Si", 0.6667, 0.6667, 0.4283], ["Si", 0.8333, 0.0, 0.4283], ["Si", 0.6667, 0.1667, 0.4283], ["Si", 0.8333, 0.5, 0.4283], ["Si", 0.0, 0.8333, 0.4283], ["Si", 0.0, 0.3333, 0.4283], ["C", 1.0, 0.5, 0.4148], ["C", 0.1667, 0.8333, 0.4148], ["C", 0.0, 0.0, 0.4148], ["C", 0.1667, 0.3333, 0.4148], ["C", 0.3333, 0.6667, 0.4148], ["C", 0.3333, 0.1667, 0.4148], ["C", 0.5, 0.5, 0.4148], ["C", 0.6667, 0.8333, 0.4148], ["C", 0.5, 1.0, 0.4148], ["C", 0.6667, 0.3333, 0.4148], ["C", 0.8333, 0.6667, 0.4148], ["C", 0.8333, 0.1667, 0.4148], ["Si", 1.0, 0.5, 0.374], ["Si", 0.1667, 0.8333, 0.374], ["Si", 0.0, 0.0, 0.374], ["Si", 0.1667, 0.3333, 0.374], ["Si", 0.3333, 0.6667, 0.374], ["Si", 0.3333, 0.1667, 0.374], ["Si", 0.5, 0.5, 0.374], ["Si", 0.6667, 0.8333, 0.374], ["Si", 0.5, 1.0, 0.374], ["Si", 0.6667, 0.3333, 0.374], ["Si", 0.8333, 0.6667, 0.374], ["Si", 0.8333, 0.1667, 0.374], ["C", 0.1667, 0.6667, 0.3604], ["C", 0.3333, 0.0, 0.3604], ["C", 0.1667, 0.1667, 0.3604], ["C", 0.3333, 0.5, 0.3604], ["C", 0.5, 0.8333, 0.3604], ["C", 0.5, 0.3333, 0.3604], ["C", 0.6667, 0.6667, 0.3604], ["C", 0.8333, 0.0, 0.3604], ["C", 0.6667, 0.1667, 0.3604], ["C", 0.8333, 0.5, 0.3604], ["C", 0.0, 0.8333, 0.3604], ["C", 0.0, 0.3333, 0.3604], ["H", 0.1667, 0.6667, 0.3373], ["H", 0.3333, 0.0, 0.3373], ["H", 0.1667, 0.1667, 0.3373], ["H", 0.3333, 0.5, 0.3373], ["H", 0.5, 0.8333, 0.3373], ["H", 0.5, 0.3333, 0.3373], ["H", 0.6667, 0.6667, 0.3373], ["H", 0.8333, 0.0, 0.3373], ["H", 0.6667, 0.1667, 0.3373], ["H", 0.8333, 0.5, 0.3373], ["H", 0.0, 0.8333, 0.3373], ["H", 0.0, 0.3333, 0.3373], ["Si", 0.9979, 0.498, 0.0011], ["Si", 0.1646, 0.832, 0.0011], ["Si", 0.9938, 0.9943, 0.9998], ["Si", 0.1707, 0.3362, 0.9986], ["Si", 0.3312, 0.6662, 0.0002], ["Si", 0.3324, 0.1622, 0.9987], ["Si", 0.5026, 0.4978, 0.0003], ["Si", 0.6609, 0.8302, 0.0013], ["Si", 0.498, 0.9965, 0.999], ["Si", 0.666, 0.3276, 0.9966], ["Si", 0.8319, 0.6652, 0.9998], ["Si", 0.8332, 0.1628, 0.0019], ["C", 0.1645, 0.6646, 0.0139], ["C", 0.333, 0.9979, 0.0134], ["C", 0.1646, 0.1645, 0.0122], ["C", 0.3354, 0.5007, 0.0131], ["C", 0.496, 0.8317, 0.0138], ["C", 0.5003, 0.3292, 0.0125], ["C", 0.6665, 0.6653, 0.0139], ["C", 0.8306, 0.9958, 0.0144], ["C", 0.6651, 0.1636, 0.0128], ["C", 0.83, 0.4966, 0.0126], ["C", 0.9979, 0.8312, 0.0136], ["C", 0.0016, 0.3327, 0.0135], ["Si", 0.1664, 0.6663, 0.0545], ["Si", 0.3337, 1.0, 0.0541], ["Si", 0.1663, 0.1663, 0.0536], ["Si", 0.3336, 0.5, 0.0541], ["Si", 0.499, 0.8332, 0.0544], ["Si", 0.5004, 0.3322, 0.0536], ["Si", 0.6667, 0.6663, 0.0544], ["Si", 0.833, 0.999, 0.0547], ["Si", 0.6657, 0.1663, 0.0539], ["Si", 0.8318, 0.4989, 0.0538], ["Si", 0.9994, 0.833, 0.0543], ["Si", 0.0008, 0.3334, 0.0543], ["C", 0.1667, 0.5, 0.0678], ["C", 0.3333, 0.8333, 0.0678], ["C", 0.1667, 1.0, 0.0678], ["C", 0.3333, 0.3333, 0.0678], ["C", 0.5, 0.6667, 0.0678], ["C", 0.5, 0.1667, 0.0678], ["C", 0.6667, 0.5, 0.0678], ["C", 0.8333, 0.8333, 0.0678], ["C", 0.6667, 1.0, 0.0678], ["C", 0.8333, 0.3333, 0.0678], ["C", 0.0, 0.6667, 0.0678], ["C", 0.0, 0.1667, 0.0678], ["Si", 0.1667, 0.5, 0.1086], ["Si", 0.3333, 0.8333, 0.1086], ["Si", 0.1667, 1.0, 0.1086], ["Si", 0.3333, 0.3333, 0.1086], ["Si", 0.5, 0.6667, 0.1086], ["Si", 0.5, 0.1667, 0.1086], ["Si", 0.6667, 0.5, 0.1086], ["Si", 0.8333, 0.8333, 0.1086], ["Si", 0.6667, 1.0, 0.1086], ["Si", 0.8333, 0.3333, 0.1086], ["Si", 0.0, 0.6667, 0.1086], ["Si", 0.0, 0.1667, 0.1086], ["C", 0.1667, 0.6667, 0.1223], ["C", 0.3333, 0.0, 0.1223], ["C", 0.1667, 0.1667, 0.1223], ["C", 0.3333, 0.5, 0.1223], ["C", 0.5, 0.8333, 0.1223], ["C", 0.5, 0.3333, 0.1223], ["C", 0.6667, 0.6667, 0.1223], ["C", 0.8333, 0.0, 0.1223], ["C", 0.6667, 0.1667, 0.1223], ["C", 0.8333, 0.5, 0.1223], ["C", 0.0, 0.8333, 0.1223], ["C", 0.0, 0.3333, 0.1223], ["Si", 0.1667, 0.6667, 0.163], ["Si", 0.3333, 0.0, 0.163], ["Si", 0.1667, 0.1667, 0.163], ["Si", 0.3333, 0.5, 0.163], ["Si", 0.5, 0.8333, 0.163], ["Si", 0.5, 0.3333, 0.163], ["Si", 0.6667, 0.6667, 0.163], ["Si", 0.8333, 0.0, 0.163], ["Si", 0.6667, 0.1667, 0.163], ["Si", 0.8333, 0.5, 0.163], ["Si", 0.0, 0.8333, 0.163], ["Si", 0.0, 0.3333, 0.163], ["C", 1.0, 0.5, 0.1764], ["C", 0.1667, 0.8333, 0.1764], ["C", 0.0, 0.0, 0.1764], ["C", 0.1667, 0.3333, 0.1764], ["C", 0.3333, 0.6667, 0.1764], ["C", 0.3333, 0.1667, 0.1764], ["C", 0.5, 0.5, 0.1764], ["C", 0.6667, 0.8333, 0.1764], ["C", 0.5, 1.0, 0.1764], ["C", 0.6667, 0.3333, 0.1764], ["C", 0.8333, 0.6667, 0.1764], ["C", 0.8333, 0.1667, 0.1764], ["Si", 1.0, 0.5, 0.2173], ["Si", 0.1667, 0.8333, 0.2173], ["Si", 0.0, 0.0, 0.2173], ["Si", 0.1667, 0.3333, 0.2173], ["Si", 0.3333, 0.6667, 0.2173], ["Si", 0.3333, 0.1667, 0.2173], ["Si", 0.5, 0.5, 0.2173], ["Si", 0.6667, 0.8333, 0.2173], ["Si", 0.5, 1.0, 0.2173], ["Si", 0.6667, 0.3333, 0.2173], ["Si", 0.8333, 0.6667, 0.2173], ["Si", 0.8333, 0.1667, 0.2173], ["C", 0.1667, 0.6667, 0.2309], ["C", 0.3333, 0.0, 0.2309], ["C", 0.1667, 0.1667, 0.2309], ["C", 0.3333, 0.5, 0.2309], ["C", 0.5, 0.8333, 0.2309], ["C", 0.5, 0.3333, 0.2309], ["C", 0.6667, 0.6667, 0.2309], ["C", 0.8333, 0.0, 0.2309], ["C", 0.6667, 0.1667, 0.2309], ["C", 0.8333, 0.5, 0.2309], ["C", 0.0, 0.8333, 0.2309], ["C", 0.0, 0.3333, 0.2309], ["H", 0.1667, 0.6667, 0.254], ["H", 0.3333, 0.0, 0.254], ["H", 0.1667, 0.1667, 0.254], ["H", 0.3333, 0.5, 0.254], ["H", 0.5, 0.8333, 0.254], ["H", 0.5, 0.3333, 0.254], ["H", 0.6667, 0.6667, 0.254], ["H", 0.8333, 0.0, 0.254], ["H", 0.6667, 0.1667, 0.254], ["H", 0.8333, 0.5, 0.254], ["H", 0.0, 0.8333, 0.254], ["H", 0.0, 0.3333, 0.254], ["Zn", 0.499, 0.5412, 0.8169], ["O", 0.3432, 0.0957, 0.8373], ["O", 0.942, 0.9191, 0.6835], ["Zn", 0.2384, 0.2087, 0.8853], ["Tm", 0.657, 0.8382, 0.8752], ["Zn", 0.7364, 0.385, 0.7733], ["O", 0.9486, 0.408, 0.7621], ["N", 0.1618, 0.2942, 0.7917], ["Tm", 0.0928, 0.9209, 0.7148], ["O", 0.167, 0.833, 0.6247], ["O", 0.4977, 0.7042, 0.749], ["O", 0.9959, 0.7123, 0.7368], ["Tm", 0.0165, 0.3473, 0.6565], ["Tm", 0.7879, 0.8181, 0.9389], ["N", 0.2347, 0.582, 0.9036], ["O", 0.8931, 0.5101, 0.6775], ["N", 0.6574, 0.3312, 0.6295], ["Zn", 0.2031, 0.2655, 0.7116], ["Zn", 0.5764, 0.0766, 0.7724], ["N", 0.3286, 0.1563, 0.9612], ["O", 0.2481, 0.8813, 0.9057], ["Zn", 0.82, 0.4991, 0.9435], ["O", 0.627, 0.8824, 0.6899], ["N", 0.1847, 0.3489, 0.9606], ["Tm", 0.7023, 0.5123, 0.6568], ["O", 0.2167, 0.3783, 0.6789], ["O", 0.9968, 0.4979, 0.965], ["Tm", 0.795, 0.6106, 0.833], ["Tm", 0.9269, 0.7859, 0.7745], ["Tm", 0.915, 0.5064, 0.7225], ["O", 0.8468, 0.679, 0.6281], ["Zn", 0.1574, 0.1604, 0.9515], ["O", 0.0117, 0.0026, 0.6264], ["Zn", 0.321, 0.9915, 0.9441], ["N", 0.0421, 0.1339, 0.7357], ["O", 0.8404, 0.1613, 0.9667], ["Tm", 0.3251, 0.8482, 0.6563], ["Tm", 0.682, 0.0505, 0.6568], ["Tm", 0.1467, 0.668, 0.9373], ["N", 0.6632, 0.8464, 0.6317], ["O", 0.143, 0.8351, 0.6779], ["O", 0.9811, 0.9857, 0.9639], ["Tm", 0.4678, 0.1943, 0.7175], ["Zn", 0.3175, 0.3499, 0.6469], ["Tm", 0.6897, 0.1213, 0.9358], ["N", 0.6198, 0.2317, 0.7989], ["O", 0.588, 0.4413, 0.8467], ["O", 0.5632, 0.9379, 0.8058], ["O", 0.9828, 0.6009, 0.8499], ["Zn", 0.01, 0.3277, 0.9467], ["N", 0.5029, 0.4981, 0.6311], ["N", 0.1126, 0.2879, 0.8699], ["O", 0.8458, 0.1866, 0.6262], ["Zn", 0.5143, 0.5218, 0.8795], ["Zn", 0.4875, 0.2799, 0.8173], ["O", 0.4, 0.3527, 0.7387], ["O", 0.342, 0.7157, 0.6878], ["Tm", 0.035, 0.5325, 0.8047], ["O", 0.0434, 0.8455, 0.82], ["O", 0.0895, 0.0109, 0.8798], ["O", 0.1654, 0.8303, 0.9657], ["O", 0.496, 0.0024, 0.6258], ["Zn", 0.9317, 0.1393, 0.89], ["Zn", 0.4969, 0.3205, 0.9433], ["O", 0.8349, 0.7806, 0.8639], ["Tm", 0.4675, 0.8464, 0.7214], ["Zn", 0.1283, 0.1156, 0.7719], ["Zn", 0.3548, 0.3766, 0.7774], ["Tm", 0.5942, 0.5769, 0.7322], ["O", 0.721, 0.0405, 0.7503], ["O", 0.3169, 0.1595, 0.6282], ["O", 0.9052, 0.9965, 0.7929], ["O", 0.8613, 0.18, 0.6849], ["O", 0.689, 0.4152, 0.7331], ["O", 0.7856, 0.7982, 0.7431], ["Zn", 0.4189, 0.7782, 0.8311], ["Zn", 0.3572, 0.7713, 0.8903], ["O", 0.6498, 0.8282, 0.9664], ["Zn", 0.5675, 0.3087, 0.8822], ["O", 0.8323, 0.6692, 0.9641], ["O", 0.1511, 0.3246, 0.6246], ["O", 0.3408, 0.6824, 0.6281], ["O", 0.9486, 0.6022, 0.9098], ["Tm", 0.492, 0.6697, 0.6613], ["O", 0.2703, 0.1247, 0.695], ["O", 0.811, 0.0344, 0.8526], ["O", 0.4978, 0.9968, 0.963], ["O", 0.4996, 0.0724, 0.6805], ["O", 0.9292, 0.3294, 0.8285], ["O", 0.431, 0.0135, 0.7425], ["O", 0.5954, 0.5761, 0.6883], ["O", 0.3215, 0.6649, 0.9645], ["Tm", 0.2589, 0.9318, 0.803], ["O", 0.7742, 0.9812, 0.9116], ["O", 0.7136, 0.277, 0.8715], ["N", 0.6705, 0.3172, 0.9582], ["O", 0.8688, 0.5736, 0.7923], ["O", 0.8933, 0.282, 0.9134], ["Tm", 0.6928, 0.1353, 0.8359], ["Zn", 0.2661, 0.4938, 0.8699], ["Zn", 0.4911, 0.1736, 0.6455], ["Tm", 0.9493, 0.422, 0.8771], ["Tm", 0.6692, 0.8497, 0.7784], ["Zn", 0.8382, 0.8675, 0.6475], ["O", 0.5099, 0.4973, 0.9649], ["Tm", 0.8367, 0.9992, 0.7116], ["Zn", 0.1479, 0.0067, 0.6552], ["O", 0.2427, 0.7279, 0.8091], ["Zn", 0.3784, 0.0144, 0.8708], ["Zn", 0.1076, 0.2986, 0.8295], ["O", 0.0153, 0.5085, 0.6265], ["O", 0.6996, 0.6936, 0.8029], ["O", 0.1565, 0.958, 0.7659], ["Tm", 0.0385, 0.7851, 0.8794], ["Tm", 0.973, 0.9858, 0.8382], ["N", 0.4492, 0.6231, 0.8494], ["Tm", 0.3817, 0.5436, 0.9371], ["Tm", 0.9371, 0.2026, 0.7679], ["O", 0.5944, 0.6743, 0.9098], ["N", 0.4283, 0.3362, 0.9022], ["Zn", 0.0151, 0.6681, 0.65], ["N", 0.499, 0.9274, 0.8682]]}, "definitions": "The barrier for holes is the channel's valence edge less the insulator's, and that for electrons is the insulator's conduction edge less the channel's. By our own rule, the glass's valence edge passes over one filled level for every 20 anions, which in oxides usually puts it 0.2 to 0.7 eV under the highest, and with nitrogen can put it further. Its conduction edge passes over up to as many empty levels that are spread over fewer than ten atoms.", "run_times": ["r²SCAN and HSE06 on the channel's crystal in our DFT code (8 atoms): 8 s on 16 vCPUs (Intel Xeon).", "melt, quench and vibrations of the glass with PET-MAD, 6 runs (115 atoms): 1,995 to 2,146 s each on 4 vCPUs (AMD EPYC).", "r²SCAN relaxation of the glass in our DFT code, 6 runs (115 atoms): 164 to 689 s each on 16 vCPUs (AMD EPYC, Intel Xeon).", "levels of the glass in our DFT code, once with HSE06 and twice with dielectric-dependent PBE0, 6 runs (115 atoms): 320 to 669 s each on 16 vCPUs (AMD EPYC, Intel Xeon).", "melt and quench of the insulator on the channel with PET-MAD, 10 runs (290 atoms): 926 to 1,637 s each on 16 vCPUs (AMD EPYC).", "r²SCAN relaxation of the stack in our DFT code, 10 runs (386 atoms): 389 to 880 s each on 16 vCPUs (AMD EPYC, Intel Xeon)."]}